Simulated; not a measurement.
{"formula": "KZn2(BO3)Br2", "space_group": "R32", "property": "effective masses", "method": {"name": "r²SCAN without spin–orbit coupling or phonons, as the bare bands' conductivity masses, averaged over each edge's carriers at 300 K", "program": "The DFT code and BoltzTraP2 26.3.1", "known_error": "In our tests against HSE06 with spin–orbit coupling, r²SCAN's mean masses were 8% off for the electrons of 12 semiconductors and 13% off for the holes of nine, which were mostly too light."}, "notes": ["A carrier's mass is the harmonic mean over directions.", "The distance to the next band is the least at one k-point, among the states within 0.1 eV of the edge.", "Values are capped at 50 mₑ. A heavier mass is only rough, and the interpolation's noise can make it far too light.", "Coordinates of k are in the reciprocal axes of the conventional cell.", "The remaining notes are on the crystal's structure and ground state.", "The gap in r²SCAN is typically 20 to 30% too narrow, by our tests."], "caution": "Some of these results are doubtful; see the notes after them.", "values": {"electron_mass_mₑ": 0.45, "electron_masses_by_direction_mₑ": {"in the ab plane": 0.47, "along c": 0.43}, "electron_density_of_states_mass_mₑ": 0.45, "effective_density_of_conduction_states_at_300_K_per_cm3": 7.5e+18, "conduction_bottom_at": "Γ", "distance_to_the_next_conduction_band_eV": 2.35, "hole_mass_mₑ": 2.4, "hole_masses_by_direction_mₑ": {"in the ab plane": 1.6, "along c": "over 50"}, "hole_density_of_states_mass_mₑ": 5.8, "effective_density_of_valence_states_at_300_K_per_cm3": 3.5e+20, "valence_top_at": "near k = (0.33, 0.33, 0.5)", "distance_to_the_next_valence_band_eV": 0.2}, "structure": {"cell": {"a": 4.967, "c": 28.367}, "sites": [["K", "3a", 0, 0, 0], ["Zn", "6c", 0, 0, 0.1917], ["B", "3b", 0, 0, 0.5], ["O", "9e", 0.7234, 0, 0.5], ["Br", "6c", 0, 0, 0.2763]], "relaxed_in": "r²SCAN", "starting_structure": "a calculated one from the Open Quantum Materials Database"}, "ground_state": {"method": "r²SCAN", "program": "dft", "energy_above_hull_meV_per_atom": 0, "magnetic_order": "none"}, "notes_on_the_results": {"notes": ["Holes, whose edge lies at a point near k = (0.33, 0.33, 0.5): 1.60 mₑ in the ab plane and 200 along c, with a harmonic mean of 2.39. Their density-of-states mass, with all bands and valleys, is 5.79 mₑ. At the edge's own wavevector, the next band lies 0.37 eV lower. Among the states within 0.1 eV of the edge, that vertical distance falls to about 0.20 eV.", "HSE06 puts the valence top at Γ, so the holes' masses may differ from these."]}, "run_times": {"this_property": ["r²SCAN single point with band energies, 2 runs (9 atoms, 49 k-points): 6 s (bands at 1 k-point) and 8 s (bands at 42 k-points) on 4 vCPUs (AMD EPYC).", "r²SCAN single point with band energies, 4 runs (9 atoms, 49 k-points): from 10 s (bands at 144 k-points) to 13 s (bands at 188 k-points) on 16 vCPUs (AMD EPYC), summing to 43 s.", "BoltzTraP2, band interpolation and Boltzmann transport (9 atoms, 5 bands, 334 irreducible k-points): 4 s on 4 vCPUs (AMD EPYC).", "Together these used 13 vCPU-minutes."]}}